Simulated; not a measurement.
{"material": "amorphous SiO₂/largely crystalline HfO₂ with an oxide layer of 75% Gd and 25% Dy", "family": "dipole layers between amorphous silica and largely crystalline hafnia", "design": {"dopant": "Dy", "codopant": "Gd", "share": 75}, "added_cations_1e14_per_cm2": {"Dy": 1.81, "Gd": 5.44}, "method": "Learned potentials made this structure. NEP89 quenched the two films, and PET-MAD relaxed them, and then, with every mass set to 25 u, melted the middle of the stack at 5000 K, held it at 3200 K for 4.5 ps, cooled it to 1400 K in 9 ps and then to 100 K, and relaxed it. r²SCAN in VASP at 420 eV (PAW, Γ point, dipole correction) then relaxed it for up to 12 steps, towards 0.12 eV/Å. Atoms tagged 0 stayed where the potentials put them, and those tagged 2 moved as one body. A threshold shift is the vacuum step of a blank, which is the same stack with a layer of HfO₂, less this stack's. The learned potential is poor for open 4f shells, so it melted Y in place of Dy, and only the DFT relaxation tells the two apart. There Dy is trivalent, with its 4f electrons held in the core, so their levels are left out of the gap. The learned potential is poor for open 4f shells, so it melted Y in place of Gd, and only the DFT relaxation tells the two apart. There Gd is trivalent, with its 4f electrons held in the core, so their levels are left out of the gap. Our DFT code has no PAW file of Eu, Gd or Yb with 4f in the core, so VASP calculated these cells. The undoped ones are our DFT code's.", "check_against_measurements": "This method missed its check: for six elements, differences between mean shifts were 0.32 V off, where 0.25 was allowed and predicting no change gives 0.44. That supports a large change's direction, and not its size. The other quantities are unchecked. Measured with Dy alone, in other stacks: about −0.25 V from a 1 nm cap, of which an unknown share reached the interface (Van Elshocht et al., Journal of Vacuum Science and Technology B 27, 209, 2009). Measured with Gd alone, in other stacks: about −0.35 V from a cap of unknown dose, though +0.11 V without the gate's silicon overlayer (Caraveo-Frescas et al., Applied Physics Letters, 2012).", "limits": "There is no silicon channel, gate metal or fixed charge, and the layer was put at the interface by hand. The potentials have no explicit long-range electrostatics. PET-MAD's energies favour large dipoles more than r²SCAN's do, so it probably exaggerates differences between layers. The slab's free faces can set its gap. The melt's height is fixed by an assumed volume for each oxide, which the added thickness mostly repeats.", "note": "This is one small glass. Its step scatters from glass to glass by 0.6 to 1.2 V, depending on the layer, so only the mean of many is a prediction. A state's shares are of its weight inside VASP's PAW spheres, and another division would give other shares.", "caution": "Some of these results are doubtful; see the notes after them.", "zero_of_the_shifts": "The blank only adds HfO₂ to HfO₂, which should shift nothing, yet its vacuum step lies 0.26 ± 0.05 V from that of the stack with no layer, for an unknown cause. So the zero of these shifts is unsure by about that much, and those from the blank were mostly more negative than the measured ones.", "threshold_shift_of_all_cells_V": {"mean": -0.475, "standard_error": 0.069, "cells": 128, "mean_from_the_stack_with_no_layer": -0.21}, "r2SCAN": {"vacuum_step_hafnia_less_silica_eV": -1.877, "slab_gap_eV": 3.798, "highest_filled_state_shares": {"Si": 0.01, "O": 0.93, "Hf": 0.0, "Dy": 0.02, "Gd": 0.04}, "lowest_empty_state_shares": {"Si": 0.0, "O": 0.17, "Hf": 0.78, "Dy": 0.03, "Gd": 0.01}, "threshold_shift_V": 0.272, "largest_force_left_eV_per_angstrom": 0.052, "dopants": {"Dy": {"effective_coordination_number": 4.96, "oxygen_bond_angstrom": 2.218, "share_of_its_oxygens_on_Si": 0.45, "share_of_its_oxygens_on_Hf": 0.55}, "Gd": {"effective_coordination_number": 5.09, "oxygen_bond_angstrom": 2.288, "share_of_its_oxygens_on_Si": 0.52, "share_of_its_oxygens_on_Hf": 0.38}}, "Si_O_Si_bridges": 40, "oxygens_on_one_Si": 16, "O_O_bonds": 0}, "structure_from_the_learned_potentials": {"cell_angstrom": [10.5, 10.5, 29.0], "elements": "Si Si O O Si O O Si O Si Si Si O O O O Si Si O O O O Si O O O O O Si O Si O O O O O Si O Si O Si O O O O O O O O O Si O Si Si Si Si O Si O O O O O Si Si O O O O O O Si O Hf O Hf O O O O O O O O O Hf O Hf Hf O O O O O O Hf Hf O Hf Hf O O O O O O Hf Hf O Hf Hf Hf O O Hf O Hf O O Hf O Hf O O Hf Hf O Hf O O O O O O Hf O O O O Hf O Hf O O Dy Gd O O O O O O O O O Gd Gd O O O Gd Gd Dy Gd", "tags": "01100001000110100010110101011010010101101011100000010111000111101101010122212111112121121221121211112112222111212221222222221211222111221122111111111111111111111111", "positions_angstrom": [[4.136, 7.156, 6.239], [8.29, 0.248, 10.162], [7.61, 3.308, 11.109], [8.192, 3.64, 8.558], [0.783, 10.255, 5.891], [3.46, 0.611, 8.924], [5.888, 6.121, 8.458], [3.642, 5.736, 12.42], [10.328, 5.417, 7.836], [1.398, 2.364, 6.385], [1.23, 7.497, 5.81], [9.882, 8.131, 13.492], [7.939, 9.162, 10.256], [1.045, 3.868, 5.961], [2.287, 3.197, 9.61], [9.166, 0.664, 8.756], [3.33, 0.616, 7.316], [4.938, 7.411, 8.855], [3.271, 4.818, 13.712], [4.761, 0.127, 6.777], [2.521, 1.425, 17.695], [0.506, 7.816, 16.305], [5.347, 4.935, 7.436], [5.894, 1.89, 12.596], [4.253, 4.158, 8.345], [5.026, 6.37, 12.977], [7.31, 9.97, 6.992], [1.481, 6.548, 9.684], [8.819, 7.889, 10.748], [4.71, 5.647, 6.12], [8.82, 3.771, 10.045], [0.608, 2.029, 7.766], [0.932, 1.259, 5.256], [1.334, 0.931, 10.279], [3.703, 7.352, 7.798], [3.729, 4.828, 11.052], [5.804, 9.42, 7.061], [4.989, 2.745, 10.311], [0.927, 9.283, 15.619], [8.168, 1.87, 6.611], [0.996, 2.26, 9.345], [9.794, 10.191, 6.488], [9.023, 0.58, 11.527], [6.861, 1.028, 10.109], [2.525, 6.894, 12.064], [0.265, 6.257, 5.367], [1.03, 7.616, 7.44], [5.348, 8.243, 5.992], [2.071, 10.156, 6.91], [5.714, 8.797, 8.564], [7.937, 3.423, 6.984], [10.176, 2.772, 10.148], [8.584, 0.428, 7.235], [2.746, 0.003, 10.265], [3.819, 3.742, 9.852], [2.529, 7.456, 10.529], [6.418, 3.913, 6.807], [10.377, 4.962, 6.274], [2.784, 7.264, 5.383], [4.177, 7.374, 10.263], [2.145, 8.994, 10.195], [9.357, 5.097, 10.704], [8.236, 7.6, 18.357], [0.256, 6.779, 8.605], [6.315, 2.213, 11.093], [7.798, 6.979, 11.626], [2.973, 2.084, 6.686], [9.518, 7.467, 9.34], [0.846, 8.879, 5.04], [9.961, 8.295, 11.865], [8.918, 4.305, 6.029], [3.884, 1.662, 16.812], [3.518, 0.396, 23.896], [10.137, 7.394, 22.432], [6.004, 2.145, 22.132], [8.906, 5.858, 19.644], [6.001, 5.644, 22.139], [4.749, 7.411, 20.356], [4.654, 2.415, 18.102], [6.952, 5.642, 19.408], [7.241, 6.046, 14.478], [4.87, 0.339, 16.705], [0.752, 9.143, 22.14], [2.548, 9.336, 15.823], [0.75, 5.645, 22.145], [0.84, 0.448, 18.329], [7.13, 2.577, 19.192], [2.224, 2.145, 23.524], [4.574, 8.846, 15.957], [8.766, 3.893, 23.901], [8.727, 2.15, 21.937], [0.255, 10.477, 16.459], [9.994, 0.275, 20.287], [3.48, 2.152, 21.94], [6.65, 9.126, 19.581], [10.137, 3.894, 22.429], [3.328, 2.106, 19.835], [4.602, 5.744, 18.356], [0.621, 4.113, 18.068], [8.941, 2.05, 19.784], [6.002, 9.144, 22.137], [1.542, 9.086, 18.463], [9.721, 3.991, 20.186], [3.478, 9.142, 21.943], [3.515, 3.894, 23.899], [8.724, 5.643, 21.944], [2.223, 5.643, 23.529], [3.136, 9.078, 19.889], [4.131, 8.584, 18.123], [8.633, 9.129, 19.73], [2.223, 9.143, 23.527], [2.234, 7.467, 17.373], [8.766, 0.397, 23.891], [8.764, 7.394, 23.902], [7.472, 9.143, 23.525], [6.231, 7.766, 16.581], [10.14, 0.395, 22.424], [6.325, 3.893, 23.95], [3.475, 5.643, 21.942], [7.474, 2.145, 23.521], [3.514, 7.393, 23.897], [4.89, 0.395, 22.426], [6.327, 0.396, 23.95], [1.075, 3.893, 23.956], [3.222, 5.55, 19.814], [7.472, 5.643, 23.527], [10.009, 6.565, 13.941], [5.903, 4.109, 18.516], [1.077, 0.395, 23.95], [1.074, 7.396, 23.96], [6.324, 7.395, 23.953], [2.105, 3.726, 19.619], [8.336, 0.308, 18.577], [1.949, 5.656, 18.028], [4.886, 3.894, 22.425], [8.726, 9.14, 21.942], [4.629, 3.855, 20.291], [2.268, 7.291, 19.914], [0.752, 2.146, 22.137], [4.887, 7.392, 22.426], [4.689, 0.469, 20.217], [5.982, 7.405, 18.674], [8.48, 8.536, 14.266], [2.058, 1.567, 13.373], [6.17, 0.567, 18.596], [8.838, 5.071, 12.813], [3.686, 0.141, 11.509], [3.664, 6.988, 15.941], [0.962, 3.651, 16.299], [2.136, 0.48, 20.028], [3.759, 2.394, 15.413], [9.825, 7.486, 20.338], [10.343, 2.221, 18.395], [10.294, 3.441, 13.232], [6.215, 4.331, 16.639], [6.595, 7.863, 13.206], [8.578, 6.976, 16.047], [9.551, 5.36, 17.807], [0.504, 9.205, 14.046], [5.137, 9.373, 14.144], [4.176, 0.878, 13.419], [1.742, 3.432, 14.4], [0.194, 1.546, 12.271], [5.109, 5.422, 15.158]]}, "structure_after_r2SCAN": {"cell_angstrom": [10.5, 10.5, 29.0], "elements": "Si Si O O Si O O Si O Si Si Si O O O O Si Si O O O O Si O O O O O Si O Si O O O O O Si O Si O Si O O O O O O O O O Si O Si Si Si Si O Si O O O O O Si Si O O O O O O Si O Hf O Hf O O O O O O O O O Hf O Hf Hf O O O O O O Hf Hf O Hf Hf O O O O O O Hf Hf O Hf Hf Hf O O Hf O Hf O O Hf O Hf O O Hf Hf O Hf O O O O O O Hf O O O O Hf O Hf O O Dy Gd O O O O O O O O O Gd Gd O O O Gd Gd Dy Gd", "tags": "01100001000110100010110101011010010101101011100000010111000111101101010122212111112121121221121211112112222111212221222222221211222111221122111111111111111111111111", "positions_angstrom": [[4.136, 7.156, 6.239], [8.254, 0.302, 10.132], [7.611, 3.411, 11.074], [8.192, 3.64, 8.558], [0.783, 10.255, 5.891], [3.46, 0.611, 8.924], [5.888, 6.121, 8.458], [3.664, 5.895, 12.33], [10.328, 5.417, 7.836], [1.398, 2.364, 6.385], [1.23, 7.497, 5.81], [9.888, 8.284, 13.298], [7.864, 9.222, 10.201], [1.045, 3.868, 5.961], [2.269, 3.228, 9.614], [9.166, 0.664, 8.756], [3.33, 0.616, 7.316], [4.938, 7.411, 8.855], [3.329, 5.036, 13.655], [4.761, 0.127, 6.777], [2.512, 1.703, 17.435], [0.499, 8.156, 16.07], [5.347, 4.935, 7.436], [5.978, 1.95, 12.575], [4.253, 4.158, 8.345], [5.054, 6.554, 12.816], [7.31, 9.97, 6.992], [1.449, 6.572, 9.702], [8.78, 7.936, 10.591], [4.71, 5.647, 6.12], [8.839, 3.827, 10.014], [0.608, 2.029, 7.766], [0.932, 1.259, 5.256], [1.309, 0.966, 10.284], [3.703, 7.352, 7.798], [3.682, 4.928, 11.002], [5.804, 9.42, 7.061], [4.957, 2.819, 10.375], [0.928, 9.596, 15.336], [8.168, 1.87, 6.611], [0.98, 2.286, 9.346], [9.794, 10.191, 6.488], [8.942, 0.612, 11.521], [6.854, 1.133, 10.043], [2.492, 7.016, 12.04], [0.265, 6.257, 5.367], [1.03, 7.616, 7.44], [5.348, 8.243, 5.992], [2.071, 10.156, 6.91], [5.714, 8.797, 8.564], [7.937, 3.423, 6.984], [10.158, 2.798, 10.142], [8.584, 0.428, 7.235], [2.712, 0.042, 10.254], [3.791, 3.788, 9.85], [2.49, 7.528, 10.494], [6.418, 3.913, 6.807], [10.377, 4.962, 6.274], [2.784, 7.264, 5.383], [4.144, 7.429, 10.246], [2.098, 9.045, 10.136], [9.399, 5.176, 10.604], [8.158, 7.871, 18.117], [0.256, 6.779, 8.605], [6.337, 2.3, 11.066], [7.77, 7.009, 11.444], [2.973, 2.084, 6.686], [9.477, 7.536, 9.192], [0.846, 8.879, 5.04], [9.951, 8.344, 11.673], [8.918, 4.305, 6.029], [3.867, 1.972, 16.554], [3.444, 0.693, 23.575], [10.064, 7.69, 22.111], [5.93, 2.441, 21.811], [8.852, 6.155, 19.367], [5.928, 5.94, 21.818], [4.715, 7.647, 20.055], [4.63, 2.715, 17.843], [6.913, 5.923, 19.144], [7.224, 6.265, 14.292], [4.842, 0.646, 16.387], [0.679, 9.439, 21.819], [2.544, 9.72, 15.495], [0.677, 5.941, 21.825], [0.801, 0.783, 18.003], [7.067, 2.82, 18.946], [2.151, 2.441, 23.203], [4.505, 9.104, 15.739], [8.693, 4.189, 23.58], [8.654, 2.446, 21.616], [0.235, 10.812, 16.14], [9.929, 0.573, 19.997], [3.406, 2.448, 21.619], [6.607, 9.42, 19.292], [10.064, 4.191, 22.108], [3.28, 2.408, 19.534], [4.589, 5.999, 18.016], [0.581, 4.402, 17.848], [8.887, 2.325, 19.491], [5.929, 9.44, 21.816], [1.523, 9.449, 18.171], [9.664, 4.283, 19.893], [3.405, 9.439, 21.623], [3.442, 4.19, 23.578], [8.651, 5.94, 21.623], [2.15, 5.939, 23.208], [3.09, 9.462, 19.576], [4.13, 8.942, 17.872], [8.578, 9.422, 19.444], [2.15, 9.439, 23.206], [2.161, 7.753, 17.18], [8.693, 0.693, 23.57], [8.691, 7.69, 23.581], [7.399, 9.439, 23.204], [6.132, 7.939, 16.331], [10.067, 0.691, 22.103], [6.252, 4.189, 23.629], [3.402, 5.94, 21.621], [7.401, 2.441, 23.2], [3.441, 7.69, 23.576], [4.817, 0.691, 22.105], [6.254, 0.692, 23.629], [1.002, 4.189, 23.635], [3.214, 5.843, 19.492], [7.399, 5.939, 23.206], [10.02, 6.737, 13.817], [5.909, 4.37, 18.277], [1.004, 0.692, 23.629], [1.001, 7.692, 23.639], [6.251, 7.691, 23.632], [2.076, 4.017, 19.358], [8.293, 0.591, 18.283], [1.914, 5.916, 17.762], [4.813, 4.19, 22.104], [8.653, 9.437, 21.621], [4.582, 4.163, 19.999], [2.286, 7.613, 19.484], [0.679, 2.442, 21.816], [4.814, 7.688, 22.105], [4.617, 0.739, 19.906], [5.944, 7.678, 18.404], [8.487, 8.723, 14.044], [2.02, 1.77, 13.25], [6.128, 0.837, 18.278], [8.757, 5.188, 12.713], [3.654, 0.172, 11.498], [3.54, 7.319, 15.747], [0.944, 3.85, 16.124], [2.065, 0.818, 19.745], [3.745, 2.751, 15.193], [9.782, 7.782, 20.037], [10.29, 2.516, 18.135], [10.2, 3.538, 13.113], [6.337, 4.55, 16.442], [6.577, 8.112, 12.947], [8.558, 7.171, 15.826], [9.534, 5.666, 17.549], [0.474, 9.448, 13.77], [5.137, 9.548, 13.961], [4.154, 1.062, 13.364], [1.689, 3.698, 14.184], [0.11, 1.602, 12.282], [5.102, 5.724, 15.075]]}, "notes_on_the_results": {"known_limit": "Where our DFT code holds a lanthanide's 4f shell in the core, it uses pslibrary's PAW files with an added f projector. That projector was set by agreement with VASP, so a repeat in VASP isn't wholly independent. "}, "run_times": ["melt and quench of 2 cells with the learned potential PET-MAD, 64 runs (164 atoms): 1,963 to 4,196 s each on 4 vCPUs (AMD EPYC, Intel Xeon).", "r²SCAN relaxation in VASP, 128 runs (164 atoms): 984 to 3,728 s each on 16 vCPUs (AMD EPYC, Intel Xeon).", "HSE06 single point in VASP, 4 runs (164 atoms): 1,331 to 1,927 s each on 16 vCPUs (AMD EPYC, Intel Xeon)."]}